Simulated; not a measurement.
{"series": "A free film of a compound in the phase tetragonal (P4₂/nmc) with (001) faces, 6 layers of cations thick, at its crystal's own lattice, with 2 × (NH3 taken up) on each face of the cell", "what_changes": "the compound", "about": "These values are gathered from the members' own records, and the series may have further members that aren't given here. A pair of members is compared in the methods that have both. The methods disagree on it if two put it in opposite orders, each by more than any stated margin, and it's otherwise too close to tell if one is within that margin. Signs are counted likewise. A percentage is null where the mean size is within the margin. Agreement between methods doesn't show that they're right.", "quantities": [{"quantity": "the mean surface energy of its two faces, against free NH3 at 0 K, in J/m²", "methods_and_checks": ["Single points, in VASP unless another code is named, on r²SCAN+rVV10 structures that the learned potential PET-MAD searched, at 0 K with static nuclei. One-shot HSE06 is HSE06's energy and levels on r²SCAN+rVV10's orbitals, without self-consistency. r²SCAN+rVV10's adsorption energies of water, with no vibrations, against 10 heats measured on oxides' powders: 39% off on average (our mark is 25%), and 10 are too large in size; the changes between them are 59% off (mark 50%), and 26 of 33 go the right way. This missed our marks. r²SCAN+rVV10's adsorption energies of water and ammonia, with no vibrations, against 6 from thermal desorption off single faces of TiO2 and MgO: 24% off on average (our mark is 25%), and 5 are too large in size; the changes between them are 40% off (mark 50%), and 6 of 6 go the right way. This met our marks. r²SCAN+rVV10's surface energies with water, against 7 measured on powders: 62% off on average (our mark is 25%), and 0 are too large in size; the changes between them are 92% off (mark 50%), and 13 of 17 go the right way. This missed our marks. A search with twice the effort, from another seed, found a lower form, by over 0.02 J/m², in 3 of 34 films with an ending or moved ions that keep their phase. The largest gain was 0.09 J/m², or 8% of their mean surface energy. The records give the forms so found, but a film with no such start may have missed as much."], "members": [{"member": "HfO2", "note": "A film that we count as having left this phase is 0.41 J/m² lower in r²SCAN+rVV10. The first empty level of the film lies so near the vacuum's that it may be a state of the vacuum. Any faces with which it leaves its phase are passed over, so its faces needn't be those that it has at other thicknesses. The bare film that its change counts from is only metastable, 0.19 J/m² over one that has left the phase, in r²SCAN+rVV10.", "r²SCAN+rVV10": 0.588, "r²SCAN": 0.557, "PBEsol": 0.448, "LDA": 0.195, "one-shot HSE06": 0.664, "HSE06": 0.655}, {"member": "ZrO2", "note": "A film that we count as having left this phase is 0.11 J/m² lower in r²SCAN+rVV10. The first empty level of the film lies so near the vacuum's that it may be a state of the vacuum. Any faces with which it leaves its phase are passed over, so its faces needn't be those that it has at other thicknesses. The bare film that its change counts from is only metastable, 0.03 J/m² over one that has left the phase, in r²SCAN+rVV10.", "r²SCAN+rVV10": 0.458, "r²SCAN": 0.401, "PBEsol": 0.352, "LDA": 0.199, "one-shot HSE06": 0.471, "HSE06": 0.472}, {"member": "Hf0.5Zr0.5O2", "note": "A film that we count as having left this phase is 0.32 J/m² lower in r²SCAN+rVV10. The first empty level of the film lies so near the vacuum's that it may be a state of the vacuum. Any faces with which it leaves its phase are passed over, so its faces needn't be those that it has at other thicknesses. The bare film that its change counts from is only metastable, 0.13 J/m² over one that has left the phase, in r²SCAN+rVV10.", "r²SCAN+rVV10": 0.559, "r²SCAN": 0.53, "PBEsol": 0.433, "LDA": 0.199, "one-shot HSE06": 0.644, "HSE06": 0.638}], "agreement": {"margin": 0.02, "all methods": {"on_each_member's_sign": {"agree": 3, "disagree": 0}, "on_each_pair's_order": {"agree": 0, "disagree": 0, "too_close_to_tell": 3}}, "r²SCAN against r²SCAN+rVV10": {"on_each_member's_sign": {"agree": 3, "disagree": 0}, "on_each_pair's_order": {"agree": 3, "disagree": 0}, "mean_difference": -0.039, "mean_absolute_difference_as_percent_of_the_mean_size": 7.3, "mean_absolute_difference_in_changes_between_members_as_percent_of_their_mean_size": 21.5}, "PBEsol against r²SCAN+rVV10": {"on_each_member's_sign": {"agree": 3, "disagree": 0}, "on_each_pair's_order": {"agree": 2, "disagree": 0, "too_close_to_tell": 1}, "mean_difference": -0.124, "mean_absolute_difference_as_percent_of_the_mean_size": 23.2, "mean_absolute_difference_in_changes_between_members_as_percent_of_their_mean_size": 26.2}, "LDA against r²SCAN+rVV10": {"on_each_member's_sign": {"agree": 3, "disagree": 0}, "on_each_pair's_order": {"agree": 0, "disagree": 0, "too_close_to_tell": 3}, "mean_difference": -0.337, "mean_absolute_difference_as_percent_of_the_mean_size": 63.1, "mean_absolute_difference_in_changes_between_members_as_percent_of_their_mean_size": 103.1}, "one-shot HSE06 against r²SCAN+rVV10": {"on_each_member's_sign": {"agree": 3, "disagree": 0}, "on_each_pair's_order": {"agree": 2, "disagree": 0, "too_close_to_tell": 1}, "mean_difference": 0.058, "mean_absolute_difference_as_percent_of_the_mean_size": 10.8, "mean_absolute_difference_in_changes_between_members_as_percent_of_their_mean_size": 55.4}, "HSE06 against r²SCAN+rVV10": {"on_each_member's_sign": {"agree": 3, "disagree": 0}, "on_each_pair's_order": {"agree": 2, "disagree": 0, "too_close_to_tell": 1}, "mean_difference": 0.0533, "mean_absolute_difference_as_percent_of_the_mean_size": 10.0, "mean_absolute_difference_in_changes_between_members_as_percent_of_their_mean_size": 50.0}}}, {"quantity": "the film's energy over the compound's usual crystal, against free NH3 at 0 K, in meV per cation", "methods_and_checks": ["Single points, in VASP unless another code is named, on r²SCAN+rVV10 structures that the learned potential PET-MAD searched, at 0 K with static nuclei. One-shot HSE06 is HSE06's energy and levels on r²SCAN+rVV10's orbitals, without self-consistency. r²SCAN+rVV10's adsorption energies of water, with no vibrations, against 10 heats measured on oxides' powders: 39% off on average (our mark is 25%), and 10 are too large in size; the changes between them are 59% off (mark 50%), and 26 of 33 go the right way. This missed our marks. r²SCAN+rVV10's adsorption energies of water and ammonia, with no vibrations, against 6 from thermal desorption off single faces of TiO2 and MgO: 24% off on average (our mark is 25%), and 5 are too large in size; the changes between them are 40% off (mark 50%), and 6 of 6 go the right way. This met our marks. r²SCAN+rVV10's surface energies with water, against 7 measured on powders: 62% off on average (our mark is 25%), and 0 are too large in size; the changes between them are 92% off (mark 50%), and 13 of 17 go the right way. This missed our marks. A search with twice the effort, from another seed, found a lower form, by over 0.02 J/m², in 3 of 34 films with an ending or moved ions that keep their phase. The largest gain was 0.09 J/m², or 8% of their mean surface energy. The records give the forms so found, but a film with no such start may have missed as much."], "members": [{"member": "HfO2", "note": "A film that we count as having left this phase is 0.41 J/m² lower in r²SCAN+rVV10. The first empty level of the film lies so near the vacuum's that it may be a state of the vacuum. Any faces with which it leaves its phase are passed over, so its faces needn't be those that it has at other thicknesses. The bare film that its change counts from is only metastable, 0.19 J/m² over one that has left the phase, in r²SCAN+rVV10.", "r²SCAN+rVV10": 283.3, "r²SCAN": 294.8, "PBEsol": 253.3, "LDA": 166.1, "one-shot HSE06": 331.1, "HSE06": 328.0}, {"member": "ZrO2", "note": "A film that we count as having left this phase is 0.11 J/m² lower in r²SCAN+rVV10. The first empty level of the film lies so near the vacuum's that it may be a state of the vacuum. Any faces with which it leaves its phase are passed over, so its faces needn't be those that it has at other thicknesses. The bare film that its change counts from is only metastable, 0.03 J/m² over one that has left the phase, in r²SCAN+rVV10.", "r²SCAN+rVV10": 184.1, "r²SCAN": 187.5, "PBEsol": 173.3, "LDA": 108.2, "one-shot HSE06": 223.2, "HSE06": 222.3}, {"member": "Hf0.5Zr0.5O2", "note": "A film that we count as having left this phase is 0.32 J/m² lower in r²SCAN+rVV10. The first empty level of the film lies so near the vacuum's that it may be a state of the vacuum. Any faces with which it leaves its phase are passed over, so its faces needn't be those that it has at other thicknesses. The bare film that its change counts from is only metastable, 0.13 J/m² over one that has left the phase, in r²SCAN+rVV10.", "r²SCAN+rVV10": 243.7, "r²SCAN": 255.0, "PBEsol": 222.1, "LDA": 137.5, "one-shot HSE06": 297.2, "HSE06": 294.4}], "agreement": {"margin": 3.0, "all methods": {"on_each_member's_sign": {"agree": 3, "disagree": 0}, "on_each_pair's_order": {"agree": 3, "disagree": 0}}, "r²SCAN against r²SCAN+rVV10": {"on_each_member's_sign": {"agree": 3, "disagree": 0}, "on_each_pair's_order": {"agree": 3, "disagree": 0}, "mean_difference": 8.73, "mean_absolute_difference_as_percent_of_the_mean_size": 3.7, "mean_absolute_difference_in_changes_between_members_as_percent_of_their_mean_size": 8.2}, "PBEsol against r²SCAN+rVV10": {"on_each_member's_sign": {"agree": 3, "disagree": 0}, "on_each_pair's_order": {"agree": 3, "disagree": 0}, "mean_difference": -20.8, "mean_absolute_difference_as_percent_of_the_mean_size": 8.8, "mean_absolute_difference_in_changes_between_members_as_percent_of_their_mean_size": 19.4}, "LDA against r²SCAN+rVV10": {"on_each_member's_sign": {"agree": 3, "disagree": 0}, "on_each_pair's_order": {"agree": 3, "disagree": 0}, "mean_difference": -99.8, "mean_absolute_difference_as_percent_of_the_mean_size": 42.1, "mean_absolute_difference_in_changes_between_members_as_percent_of_their_mean_size": 41.6}, "one-shot HSE06 against r²SCAN+rVV10": {"on_each_member's_sign": {"agree": 3, "disagree": 0}, "on_each_pair's_order": {"agree": 3, "disagree": 0}, "mean_difference": 46.8, "mean_absolute_difference_as_percent_of_the_mean_size": 19.7, "mean_absolute_difference_in_changes_between_members_as_percent_of_their_mean_size": 14.5}, "HSE06 against r²SCAN+rVV10": {"on_each_member's_sign": {"agree": 3, "disagree": 0}, "on_each_pair's_order": {"agree": 3, "disagree": 0}, "mean_difference": 44.5, "mean_absolute_difference_as_percent_of_the_mean_size": 18.8, "mean_absolute_difference_in_changes_between_members_as_percent_of_their_mean_size": 12.6}}}, {"quantity": "the film's gap, in eV", "methods_and_checks": ["Single points, in VASP unless another code is named, on r²SCAN+rVV10 structures that the learned potential PET-MAD searched, at 0 K with static nuclei. One-shot HSE06 is HSE06's energy and levels on r²SCAN+rVV10's orbitals, without self-consistency. The crystals' ionisation energies in HSE06, one-shot or self-consistent, against 9 from photoemission on oxides and GaN: 7% off on average (our mark is 10%), and 3 are too large in size; the changes between them are 71% off (mark 50%), and 24 of 27 go the right way. This missed our marks. A search with twice the effort, from another seed, found a lower form, by over 0.02 J/m², in 3 of 34 films with an ending or moved ions that keep their phase. The largest gain was 0.09 J/m², or 8% of their mean surface energy. The records give the forms so found, but a film with no such start may have missed as much. With hydrogen on the faces, the levels depend on which of several nearly tied arrangements is lowest. In 33 of our first 94 watered films with several forms, those within 0.1 eV of each other differed by over 0.5 eV in the vacuum's step, and by up to 1.9 eV, or 30% of an ionisation energy. One-shot gaps are wider than self-consistent ones by 10% in TiO2, 32% in CeO2, and within 5% of them in our other compounds that had both."], "members": [{"member": "HfO2", "note": "A film that we count as having left this phase is 0.41 J/m² lower in r²SCAN+rVV10. The first empty level of the film lies so near the vacuum's that it may be a state of the vacuum. Any faces with which it leaves its phase are passed over, so its faces needn't be those that it has at other thicknesses. The bare film that its change counts from is only metastable, 0.19 J/m² over one that has left the phase, in r²SCAN+rVV10.", "r²SCAN+rVV10": 3.78, "one-shot HSE06": 4.45, "HSE06": 4.35}, {"member": "ZrO2", "note": "A film that we count as having left this phase is 0.11 J/m² lower in r²SCAN+rVV10. The first empty level of the film lies so near the vacuum's that it may be a state of the vacuum. Any faces with which it leaves its phase are passed over, so its faces needn't be those that it has at other thicknesses. The bare film that its change counts from is only metastable, 0.03 J/m² over one that has left the phase, in r²SCAN+rVV10.", "r²SCAN+rVV10": 3.98, "one-shot HSE06": 4.61, "HSE06": 4.51}, {"member": "Hf0.5Zr0.5O2", "note": "A film that we count as having left this phase is 0.32 J/m² lower in r²SCAN+rVV10. The first empty level of the film lies so near the vacuum's that it may be a state of the vacuum. Any faces with which it leaves its phase are passed over, so its faces needn't be those that it has at other thicknesses. The bare film that its change counts from is only metastable, 0.13 J/m² over one that has left the phase, in r²SCAN+rVV10.", "r²SCAN+rVV10": 3.84, "one-shot HSE06": 4.51, "HSE06": 4.4}], "agreement": {"margin": 0.05, "all methods": {"on_each_member's_sign": {"agree": 3, "disagree": 0}, "on_each_pair's_order": {"agree": 2, "disagree": 0, "too_close_to_tell": 1}}, "one-shot HSE06 against r²SCAN+rVV10": {"on_each_member's_sign": {"agree": 3, "disagree": 0}, "on_each_pair's_order": {"agree": 3, "disagree": 0}, "mean_difference": 0.657, "mean_absolute_difference_as_percent_of_the_mean_size": 17.0, "mean_absolute_difference_in_changes_between_members_as_percent_of_their_mean_size": 20.0}, "HSE06 against r²SCAN+rVV10": {"on_each_member's_sign": {"agree": 3, "disagree": 0}, "on_each_pair's_order": {"agree": 2, "disagree": 0, "too_close_to_tell": 1}, "mean_difference": 0.553, "mean_absolute_difference_as_percent_of_the_mean_size": 14.3, "mean_absolute_difference_in_changes_between_members_as_percent_of_their_mean_size": 20.0}}}, {"quantity": "the crystal's ionisation energy through the film's faces, as their mean, in eV", "methods_and_checks": ["Single points, in VASP unless another code is named, on r²SCAN+rVV10 structures that the learned potential PET-MAD searched, at 0 K with static nuclei. One-shot HSE06 is HSE06's energy and levels on r²SCAN+rVV10's orbitals, without self-consistency. The crystals' ionisation energies in HSE06, one-shot or self-consistent, against 9 from photoemission on oxides and GaN: 7% off on average (our mark is 10%), and 3 are too large in size; the changes between them are 71% off (mark 50%), and 24 of 27 go the right way. This missed our marks. A search with twice the effort, from another seed, found a lower form, by over 0.02 J/m², in 3 of 34 films with an ending or moved ions that keep their phase. The largest gain was 0.09 J/m², or 8% of their mean surface energy. The records give the forms so found, but a film with no such start may have missed as much. With hydrogen on the faces, the levels depend on which of several nearly tied arrangements is lowest. In 33 of our first 94 watered films with several forms, those within 0.1 eV of each other differed by over 0.5 eV in the vacuum's step, and by up to 1.9 eV, or 30% of an ionisation energy. One-shot gaps are wider than self-consistent ones by 10% in TiO2, 32% in CeO2, and within 5% of them in our other compounds that had both."], "members": [{"member": "HfO2", "note": "A film that we count as having left this phase is 0.41 J/m² lower in r²SCAN+rVV10. The first empty level of the film lies so near the vacuum's that it may be a state of the vacuum. Any faces with which it leaves its phase are passed over, so its faces needn't be those that it has at other thicknesses. The bare film that its change counts from is only metastable, 0.19 J/m² over one that has left the phase, in r²SCAN+rVV10.", "r²SCAN+rVV10": 4.63, "one-shot HSE06": 5.35, "HSE06": 5.28}, {"member": "ZrO2", "note": "A film that we count as having left this phase is 0.11 J/m² lower in r²SCAN+rVV10. The first empty level of the film lies so near the vacuum's that it may be a state of the vacuum. Any faces with which it leaves its phase are passed over, so its faces needn't be those that it has at other thicknesses. The bare film that its change counts from is only metastable, 0.03 J/m² over one that has left the phase, in r²SCAN+rVV10.", "r²SCAN+rVV10": 4.5, "one-shot HSE06": 5.22, "HSE06": 5.16}, {"member": "Hf0.5Zr0.5O2", "note": "A film that we count as having left this phase is 0.32 J/m² lower in r²SCAN+rVV10. The first empty level of the film lies so near the vacuum's that it may be a state of the vacuum. Any faces with which it leaves its phase are passed over, so its faces needn't be those that it has at other thicknesses. The bare film that its change counts from is only metastable, 0.13 J/m² over one that has left the phase, in r²SCAN+rVV10.", "r²SCAN+rVV10": 4.68, "one-shot HSE06": 5.4, "HSE06": 5.32}], "agreement": {"margin": 0.05, "all methods": {"on_each_member's_sign": {"agree": 3, "disagree": 0}, "on_each_pair's_order": {"agree": 2, "disagree": 0, "too_close_to_tell": 1}}, "one-shot HSE06 against r²SCAN+rVV10": {"on_each_member's_sign": {"agree": 3, "disagree": 0}, "on_each_pair's_order": {"agree": 2, "disagree": 0, "too_close_to_tell": 1}, "mean_difference": 0.72, "mean_absolute_difference_as_percent_of_the_mean_size": 15.6, "mean_absolute_difference_in_changes_between_members_as_percent_of_their_mean_size": 0.0}, "HSE06 against r²SCAN+rVV10": {"on_each_member's_sign": {"agree": 3, "disagree": 0}, "on_each_pair's_order": {"agree": 2, "disagree": 0, "too_close_to_tell": 1}, "mean_difference": 0.65, "mean_absolute_difference_as_percent_of_the_mean_size": 14.1, "mean_absolute_difference_in_changes_between_members_as_percent_of_their_mean_size": 11.1}}}, {"quantity": "the energy of the change from the bare film, against free NH3 at 0 K, in eV for each (NH3 taken up)", "methods_and_checks": ["Single points, in VASP unless another code is named, on r²SCAN+rVV10 structures that the learned potential PET-MAD searched, at 0 K with static nuclei. One-shot HSE06 is HSE06's energy and levels on r²SCAN+rVV10's orbitals, without self-consistency. r²SCAN+rVV10's adsorption energies of water, with no vibrations, against 10 heats measured on oxides' powders: 39% off on average (our mark is 25%), and 10 are too large in size; the changes between them are 59% off (mark 50%), and 26 of 33 go the right way. This missed our marks. r²SCAN+rVV10's adsorption energies of water and ammonia, with no vibrations, against 6 from thermal desorption off single faces of TiO2 and MgO: 24% off on average (our mark is 25%), and 5 are too large in size; the changes between them are 40% off (mark 50%), and 6 of 6 go the right way. This met our marks. r²SCAN+rVV10's surface energies with water, against 7 measured on powders: 62% off on average (our mark is 25%), and 0 are too large in size; the changes between them are 92% off (mark 50%), and 13 of 17 go the right way. This missed our marks. A search with twice the effort, from another seed, found a lower form, by over 0.02 J/m², in 3 of 34 films with an ending or moved ions that keep their phase. The largest gain was 0.09 J/m², or 8% of their mean surface energy. The records give the forms so found, but a film with no such start may have missed as much."], "members": [{"member": "HfO2", "note": "A film that we count as having left this phase is 0.41 J/m² lower in r²SCAN+rVV10. The first empty level of the film lies so near the vacuum's that it may be a state of the vacuum. Any faces with which it leaves its phase are passed over, so its faces needn't be those that it has at other thicknesses. The bare film that its change counts from is only metastable, 0.19 J/m² over one that has left the phase, in r²SCAN+rVV10.", "r²SCAN+rVV10": -0.941, "r²SCAN": -0.737, "PBEsol": -0.79, "LDA": -1.232, "one-shot HSE06": -0.53, "HSE06": -0.535}, {"member": "ZrO2", "note": "A film that we count as having left this phase is 0.11 J/m² lower in r²SCAN+rVV10. The first empty level of the film lies so near the vacuum's that it may be a state of the vacuum. Any faces with which it leaves its phase are passed over, so its faces needn't be those that it has at other thicknesses. The bare film that its change counts from is only metastable, 0.03 J/m² over one that has left the phase, in r²SCAN+rVV10.", "r²SCAN+rVV10": -0.96, "r²SCAN": -0.794, "PBEsol": -0.808, "LDA": -1.182, "one-shot HSE06": -0.644, "HSE06": -0.646}, {"member": "Hf0.5Zr0.5O2", "note": "A film that we count as having left this phase is 0.32 J/m² lower in r²SCAN+rVV10. The first empty level of the film lies so near the vacuum's that it may be a state of the vacuum. Any faces with which it leaves its phase are passed over, so its faces needn't be those that it has at other thicknesses. The bare film that its change counts from is only metastable, 0.13 J/m² over one that has left the phase, in r²SCAN+rVV10.", "r²SCAN+rVV10": -0.914, "r²SCAN": -0.717, "PBEsol": -0.769, "LDA": -1.204, "one-shot HSE06": -0.523, "HSE06": -0.528}], "agreement": {"margin": 0.03, "all methods": {"on_each_member's_sign": {"agree": 3, "disagree": 0}, "on_each_pair's_order": {"agree": 0, "disagree": 1, "too_close_to_tell": 2}}, "r²SCAN against r²SCAN+rVV10": {"on_each_member's_sign": {"agree": 3, "disagree": 0}, "on_each_pair's_order": {"agree": 1, "disagree": 0, "too_close_to_tell": 2}, "mean_difference": 0.189, "mean_absolute_difference_as_percent_of_the_mean_size": 20.1, "mean_absolute_difference_in_changes_between_members_as_percent_of_their_mean_size": 82.6}, "PBEsol against r²SCAN+rVV10": {"on_each_member's_sign": {"agree": 3, "disagree": 0}, "on_each_pair's_order": {"agree": 1, "disagree": 0, "too_close_to_tell": 2}, "mean_difference": 0.149, "mean_absolute_difference_as_percent_of_the_mean_size": 15.9, "mean_absolute_difference_in_changes_between_members_as_percent_of_their_mean_size": 15.2}, "LDA against r²SCAN+rVV10": {"on_each_member's_sign": {"agree": 3, "disagree": 0}, "on_each_pair's_order": {"agree": 0, "disagree": 0, "too_close_to_tell": 3}, "mean_difference": -0.268, "mean_absolute_difference_as_percent_of_the_mean_size": 28.5, "mean_absolute_difference_in_changes_between_members_as_percent_of_their_mean_size": 150.0}, "one-shot HSE06 against r²SCAN+rVV10": {"on_each_member's_sign": {"agree": 3, "disagree": 0}, "on_each_pair's_order": {"agree": 1, "disagree": 0, "too_close_to_tell": 2}, "mean_difference": 0.373, "mean_absolute_difference_as_percent_of_the_mean_size": 39.7, "mean_absolute_difference_in_changes_between_members_as_percent_of_their_mean_size": 206.5}, "HSE06 against r²SCAN+rVV10": {"on_each_member's_sign": {"agree": 3, "disagree": 0}, "on_each_pair's_order": {"agree": 1, "disagree": 0, "too_close_to_tell": 2}, "mean_difference": 0.369, "mean_absolute_difference_as_percent_of_the_mean_size": 39.3, "mean_absolute_difference_in_changes_between_members_as_percent_of_their_mean_size": 200.0}}}, {"quantity": "the mean surface stress, in N/m", "methods_and_checks": ["Single points, in VASP unless another code is named, on r²SCAN+rVV10 structures that the learned potential PET-MAD searched, at 0 K with static nuclei. One-shot HSE06 is HSE06's energy and levels on r²SCAN+rVV10's orbitals, without self-consistency. It hasn't been checked against measurements. A search with twice the effort, from another seed, found a lower form, by over 0.02 J/m², in 3 of 34 films with an ending or moved ions that keep their phase. The largest gain was 0.09 J/m², or 8% of their mean surface energy. The records give the forms so found, but a film with no such start may have missed as much."], "members": [{"member": "HfO2", "note": "A film that we count as having left this phase is 0.41 J/m² lower in r²SCAN+rVV10. The first empty level of the film lies so near the vacuum's that it may be a state of the vacuum. Any faces with which it leaves its phase are passed over, so its faces needn't be those that it has at other thicknesses. The bare film that its change counts from is only metastable, 0.19 J/m² over one that has left the phase, in r²SCAN+rVV10.", "r²SCAN+rVV10": -0.65}, {"member": "ZrO2", "note": "A film that we count as having left this phase is 0.11 J/m² lower in r²SCAN+rVV10. The first empty level of the film lies so near the vacuum's that it may be a state of the vacuum. Any faces with which it leaves its phase are passed over, so its faces needn't be those that it has at other thicknesses. The bare film that its change counts from is only metastable, 0.03 J/m² over one that has left the phase, in r²SCAN+rVV10.", "r²SCAN+rVV10": -0.59}, {"member": "Hf0.5Zr0.5O2", "note": "A film that we count as having left this phase is 0.32 J/m² lower in r²SCAN+rVV10. The first empty level of the film lies so near the vacuum's that it may be a state of the vacuum. Any faces with which it leaves its phase are passed over, so its faces needn't be those that it has at other thicknesses. The bare film that its change counts from is only metastable, 0.13 J/m² over one that has left the phase, in r²SCAN+rVV10.", "r²SCAN+rVV10": -0.51}]}]}